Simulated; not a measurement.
{"formula": "K2PtTe2", "space_group": "Immm", "property": "effective masses", "method": {"name": "r²SCAN+rVV10 without spin–orbit coupling or phonons, as the bare bands' conductivity masses, averaged over each edge's carriers at 300 K", "program": "The DFT code and BoltzTraP2 26.3.1", "known_error": "In our tests against HSE06 with spin–orbit coupling, r²SCAN's mean masses were 8% off for the electrons of 12 semiconductors and 13% off for the holes of nine, which were mostly too light."}, "notes": ["A carrier's mass is the harmonic mean over directions.", "The distance to the next band is the least at one k-point, among the states within 0.1 eV of the edge.", "Spin–orbit coupling on its heavy atoms can change the masses markedly.", "Coordinates of k are in the reciprocal axes of the conventional cell.", "The remaining notes are on the crystal's structure and ground state.", "Without spin–orbit coupling, a narrow gap in r²SCAN+rVV10 of a compound of Sb, Te, Hg or Tl can be too wide as well as too narrow."], "caution": "Some of these results are doubtful; see the notes after them.", "values": {"electron_mass_mₑ": 0.42, "electron_masses_by_direction_mₑ": {"along a": 0.25, "along b": 0.32, "along c": 18}, "electron_density_of_states_mass_mₑ": 2.0, "effective_density_of_conduction_states_at_300_K_per_cm3": 7.2e+19, "conduction_bottom_at": "near k = (0.26, 0.5, 0.04)", "distance_to_the_next_conduction_band_eV": 2.13, "hole_mass_mₑ": 1.4, "hole_masses_by_direction_mₑ": {"along a": 0.98, "along b": 1.2, "along c": 3.8}, "hole_density_of_states_mass_mₑ": 1.8, "effective_density_of_valence_states_at_300_K_per_cm3": 5.9e+19, "valence_top_at": "zone-boundary point k = (0, 0, 1)", "distance_to_the_next_valence_band_eV": 0.14}, "structure": {"cell": {"a": 3.968, "b": 7.862, "c": 10.181}, "sites": [["K", "4i", 0, 0, 0.2946], ["Pt", "2b", 0, 0.5, 0.5], ["Te", "4g", 0, 0.2234, 0]], "relaxed_in": "r²SCAN+rVV10", "starting_structure": "a calculated one from the Materials Project"}, "ground_state": {"method": "r²SCAN+rVV10", "program": "dft", "energy_above_hull_meV_per_atom": 0, "magnetic_order": "none"}, "notes_on_the_results": {"notes": ["HSE06 puts the valence top at Γ, so the holes' masses may differ from these."]}, "run_times": {"this_property": ["r²SCAN+rVV10 single point with band energies, 3 runs (5 atoms, 72 k-points): from 4 s (bands at 1 k-point) to 9 s (bands at 91 k-points) on 4 vCPUs (AMD EPYC), summing to 21 s.", "r²SCAN+rVV10 single point with band energies, 4 runs (5 atoms, 72 k-points): from 5 s (bands at 262 k-points) to 12 s (bands at 320 k-points) on 16 vCPUs (AMD EPYC), summing to 34 s.", "BoltzTraP2, band interpolation and Boltzmann transport (5 atoms, 3 bands, 671 irreducible k-points): 29 s on 4 vCPUs (AMD EPYC).", "Together these used 12 vCPU-minutes."]}}